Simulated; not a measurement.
{"title": "S (adatom) + Si (top layer) → S (top layer) + Si (adatom), on Si(001)-2×1, strained by −3.0% in its plane, with its path", "sort": "an adatom's exchange into the top layer", "process": "epitaxy on Si from the vapour, or its doping, pretreatment or contamination", "equation": "S (adatom) + Si (top layer) → S (top layer) + Si (adatom)", "surface": "Si(001)-2×1, strained by −3.0% in its plane: rows of dimers, eight to a cell. It is clean. Before the step it holds one adatom, in the lowest place that was found outside the top layer. The displaced atom ends wherever the lowest path that was found leaves it, which needn't be its own lowest place.", "series": [{"series": "an adatom's exchange into the top layer, as the dopant changes (crystal: Si; face: (001)-2×1; cover: none; strain: strained by −3.0% in its plane)", "what_changes": "the dopant", "here": "S"}, {"series": "an adatom's exchange into the top layer, as the strain changes (dopant: S; crystal: Si; face: (001)-2×1; cover: none)", "what_changes": "the strain", "here": "strained by −3.0% in its plane"}], "method": {"slab": "The slab has 7 atomic layers, and was built, before its strain, at the bulk's r²SCAN+rVV10 lattice constants. Its lowest two layers are held, as is the underside's ending of H. The top's reconstruction and cover were chosen, and weren't tested against others. For this record DFT relaxed all but the 64 held atoms of the slab's 145 (Si₁₁₂H₃₂S), in a periodic cell of 14.91 by 14.91 Å at 90° (2.22 nm²) that is 25 Å high.", "dft": "Plane-wave PAW DFT in our DFT code, with a cutoff of 510 eV (around which the plane waves fade out), the single k-point (0.25, 0.25), Gaussian smearing of 0.02 eV and a dipole correction. Structures were converged on r²SCAN+rVV10's own forces, to 0.03 eV/Å unless a doubt says otherwise, by our optimiser, in which a learned potential only chooses the next point. Each energy is then a single point with a search for lower electronic states, magnetic ones included. The values in HSE06-D3(BJ), rev-vdW-DF2 and RPBE are such single points on r²SCAN+rVV10's structures, and not those methods' own minima or saddles. RPBE has no dispersion term, so can put a state that dispersion binds, as it does a large adsorbed molecule, far too high.", "search": "Paths were searched with the potential PET-MAD (PET-MAD-S 1.6, learned from r²SCAN without spin), with D3(BJ) added. It relaxed 32 chains of images to 8 given ends, and found 29 paths, repeats included. 6 of the lowest paths were then tried in DFT. The record gives one that runs downhill from the gas if there is one, and otherwise the lowest, preferring those without side reactions. Each saddle has a negative curvature in DFT, and was followed down on both sides. A lower path, or another reaction altogether, may exist.", "zero_point_terms": "They are harmonic, from the vibrations of 5 atoms at and around the reacting bonds, with all the others held. Each is for r²SCAN+rVV10's own states, and needn't suit a method whose value is between others. ", "warnings": "The optimiser's points go through the program's interface for dynamics, which can warn of a trajectory's energy whenever the search jumps to an unrelated structure. A real change of electronic state at a given structure shows against its single point, and is then listed as a doubt."}, "known_errors": ["This sort of step hasn't been checked against measurements. Where 17 of our saddles' energies from the gas were set against experiments, mostly for small molecules on silicon and metals, r²SCAN+rVV10 was off by 0.38 eV on average (70% of their mean size), and too low in 16. On the same structures the error was 0.30 eV (55%) in rev-vdW-DF2, 0.28 eV (51%) in RPBE.", "In 94 random steps of this kind, a second search with two to four times the tries found a path more than 0.1 eV lower, or one with no barrier, in 6, where barriers averaged 1.0 eV. Six slower ones hadn't ended, and neither search can find a mechanism that wasn't among its routes.", "On our structures, mostly of non-metals, VASP's single points repeated 133 of r²SCAN+rVV10's barriers to 0.008 eV on average (1% of their mean size), and 159 reaction energies to 0.012 eV (1%). A finer k-mesh moved such values by under 0.01 eV on average (under 1%), and by 0.17 eV at most.", "Energies are electronic ones, extrapolated to no smearing, with no zero-point, thermal or entropy terms and no spin–orbit coupling. They hold for this slab and coverage, and the slab's size wasn't varied for this case."], "doubts": ["Some of these results are doubtful; see the notes after them."], "reacting_bonds": {"site_and_mechanism": "the S adatom takes a top Si atom's place, and pushes it out onto the surface"}, "outcome": "6 saddles were found on the path.", "values": [{"quantity": "barrier", "definition": "The energy of saddle 3 less that of the surface before the step. It's the path's largest rise from a minimum to a later saddle. In rev-vdW-DF2 and RPBE, another of the path's saddles or minima gives a larger value, which is the one given.", "eV": {"r²SCAN+rVV10": 1.58, "HSE06-D3(BJ)": 1.54, "rev-vdW-DF2": 1.41, "RPBE": 1.51}, "agreement": "The slab's 3 methods with dispersion span 0.17 eV, or 11% of r²SCAN+rVV10's value.", "zero_point_term_to_add_eV": {"r²SCAN+rVV10": -0.04}}, {"quantity": "reverse barrier", "definition": "The energy of saddle 3 less that of the path's end. It's the largest such rise on the way back from the path's end. In rev-vdW-DF2 and RPBE, another of the path's saddles or minima gives a larger value, which is the one given.", "eV": {"r²SCAN+rVV10": 0.82, "HSE06-D3(BJ)": 0.69, "rev-vdW-DF2": 0.89, "RPBE": 0.9}, "agreement": "The slab's 3 methods with dispersion span 0.20 eV, or 24% of r²SCAN+rVV10's value.", "zero_point_term_to_add_eV": {"r²SCAN+rVV10": 0.0}}, {"quantity": "reaction energy", "definition": "The energy of the path's end less that of the surface before the step. It's negative where the step releases energy. The product is the minimum in which this path ends, and may not be the lowest.", "eV": {"r²SCAN+rVV10": 0.76, "HSE06-D3(BJ)": 0.85, "rev-vdW-DF2": 0.52, "RPBE": 0.61}, "agreement": "The slab's 3 methods with dispersion agree on the sign, and span 0.33 eV, or 43% of r²SCAN+rVV10's value. RPBE, without dispersion, has the same sign as r²SCAN+rVV10.", "zero_point_term_to_add_eV": {"r²SCAN+rVV10": -0.03}}, {"quantity": "reaction energy to the lowest product found", "definition": "The same equation's energy, to the lowest product found, which DFT relaxed from a like state that this or another case had reached on the same face. This case's series take this value. In it Si11 is bonded to Si12, Si8 and Si24; S145 is bonded to Si27, Si23 and Si12.", "eV": {"r²SCAN+rVV10": 0.21, "HSE06-D3(BJ)": 0.23, "rev-vdW-DF2": 0.09, "RPBE": 0.22}, "agreement": "The slab's 3 methods with dispersion agree on the sign, and span 0.14 eV, or 67% of r²SCAN+rVV10's value. RPBE, without dispersion, has the same sign as r²SCAN+rVV10."}], "rate_constants": {"about": "log₁₀ of rates in s⁻¹ over one saddle at one site, by harmonic transition-state theory. Each takes its method's energies, and r²SCAN+rVV10's quantum vibrations of the atoms that the zero-point terms cover, with those under 50 cm⁻¹ raised to that. The spread is that of the methods with dispersion. It isn't the whole error, since tunnelling, other paths, anharmonic motion and the other atoms' entropy are left out. None is given where a barrier is too low for the theory, or from a molecule that the method binds by under 3kT. They haven't been checked against measurements, and aren't rates of growth or etching.", "tables": [{"of": "From the surface before the step over saddle 3. In rev-vdW-DF2 and RPBE another saddle or minimum gives a larger rise, so there the step is probably slower. ", "rates": [{"celsius": 400, "log10_per_second": {"r²SCAN+rVV10": 1.3, "HSE06-D3(BJ)": 1.6, "rev-vdW-DF2": 3.2, "RPBE": 2.1}, "spread_in_decades": 1.9}, {"celsius": 600, "log10_per_second": {"r²SCAN+rVV10": 4.0, "HSE06-D3(BJ)": 4.2, "rev-vdW-DF2": 5.4, "RPBE": 4.6}, "spread_in_decades": 1.4}, {"celsius": 800, "log10_per_second": {"r²SCAN+rVV10": 5.7, "HSE06-D3(BJ)": 5.9, "rev-vdW-DF2": 6.9, "RPBE": 6.2}, "spread_in_decades": 1.2}, {"celsius": 1000, "log10_per_second": {"r²SCAN+rVV10": 6.8, "HSE06-D3(BJ)": 7.0, "rev-vdW-DF2": 7.8, "RPBE": 7.2}, "spread_in_decades": 1.0}]}, {"of": "Backwards from the path's end over saddle 3. In rev-vdW-DF2 and RPBE another saddle or minimum gives a larger rise, so there the step is probably slower. ", "rates": [{"celsius": 400, "log10_per_second": {"r²SCAN+rVV10": 6.4, "HSE06-D3(BJ)": 7.4, "rev-vdW-DF2": 6.6, "RPBE": 6.2}, "spread_in_decades": 1.0}, {"celsius": 600, "log10_per_second": {"r²SCAN+rVV10": 7.8, "HSE06-D3(BJ)": 8.6, "rev-vdW-DF2": 8.0, "RPBE": 7.7}, "spread_in_decades": 0.8}, {"celsius": 800, "log10_per_second": {"r²SCAN+rVV10": 8.7, "HSE06-D3(BJ)": 9.4, "rev-vdW-DF2": 8.8, "RPBE": 8.6}, "spread_in_decades": 0.7}, {"celsius": 1000, "log10_per_second": {"r²SCAN+rVV10": 9.3, "HSE06-D3(BJ)": 9.9, "rev-vdW-DF2": 9.4, "RPBE": 9.2}, "spread_in_decades": 0.6}]}]}, "notes": ["Where two minima follow each other on the path, the saddle between them wasn't located. They can differ in conformation or in bonding.", "HSE06-D3(BJ)'s values are less sure, since the program warned of the surface before the step, saddle 1, saddle 2, saddle 3, saddle 4, saddle 5, saddle 6 and the path's end (dispersion reference change)."], "states": {"about": "All of these are r²SCAN+rVV10's, unless a key names another method. An atom's number is its place in the cell, and a bonded neighbour is any atom within about 1.3 times the sum of the covalent radii, which at a saddle can be a mere contact. Energies count from the surface before the step, with any arriving gas far away. An imaginary wavenumber is from DFT's curvature along a direction that the optimiser's model gave, so its size is a lower limit. Bader's charges are left out where their basins were doubtful, and on a slab with covalent bonds between like atoms, where their signs can mislead. Löwdin's are on another scale, and are too positive by the electrons that their orbitals miss, as their mean shows. Atoms' moments are Hirshfeld's. A slab's gap and edges are those of the whole thin slab at its k-points, surface states and underside included, so they aren't the material's own. Those points omit Γ, so they can overstate even the slab's gap, and serve only to compare states. The dipole is the whole cell's, and is positive where its positive end is on top.", "in_order": [{"state": "the surface before the step", "is": "a minimum", "energy_eV": 0.0, "bonded_neighbours_Å": {"Si11": "S145 2.18, Si23 2.32, Si12 2.32, Si27 2.32", "S145": "Si12 2.15, Si11 2.18"}, "loewdin_charges_e": {"Si11": 0.23, "S145": -0.21, "mean of all atoms": 0.04}, "gap_eV": {"r²SCAN+rVV10": 0.87, "HSE06-D3(BJ)": 1.27}, "band_edges_from_the_vacuum_eV": {"r²SCAN+rVV10": {"highest_filled": -5.45, "lowest_empty": -4.58}, "HSE06-D3(BJ)": {"highest_filled": -5.63, "lowest_empty": -4.37}}, "dipole_e_Å": -0.31}, {"state": "the path's start", "is": "a minimum", "energy_eV": 0.0}, {"state": "saddle 1", "is": "a saddle", "energy_eV": 1.29, "imaginary_wavenumber_per_cm": 52, "bonded_neighbours_Å": {"Si11": "S145 2.02, Si12 2.35, Si23 2.35, Si27 2.35", "S145": "Si11 2.02"}, "loewdin_charges_e": {"Si11": 0.35, "S145": -0.45, "mean of all atoms": 0.04}, "gap_eV": {"r²SCAN+rVV10": 0.63, "HSE06-D3(BJ)": 1.04}, "dipole_e_Å": -0.7, "other_bonds_since_the_reactants": "Si12–S145 parted"}, {"state": "intermediate 1", "is": "a minimum", "energy_eV": 1.27, "other_bonds_since_the_reactants": "Si12–S145 parted"}, {"state": "intermediate 2", "is": "a minimum", "energy_eV": 1.4, "other_bonds_since_the_reactants": "Si12–S145 parted"}, {"state": "saddle 2", "is": "a saddle", "energy_eV": 1.53, "imaginary_wavenumber_per_cm": 117, "bonded_neighbours_Å": {"Si11": "S145 2.06, Si23 2.31, Si12 2.37, Si27 2.40", "S145": "Si11 2.06, Si27 2.66"}, "loewdin_charges_e": {"Si11": 0.33, "S145": -0.28, "mean of all atoms": 0.04}, "moments_muB": {"cell": 0.0, "Si12": -0.5, "S145": 0.31}, "gap_eV": {"r²SCAN+rVV10": 0.56, "HSE06-D3(BJ)": 0.9}, "dipole_e_Å": -0.33, "other_bonds_since_the_reactants": "Si27–S145 formed, and Si12–S145 parted"}, {"state": "intermediate 3", "is": "a minimum", "energy_eV": 0.98, "other_bonds_since_the_reactants": "Si27–S145 formed, and Si12–S145 parted"}, {"state": "saddle 3", "is": "a saddle", "energy_eV": 1.58, "imaginary_wavenumber_per_cm": 97, "bonded_neighbours_Å": {"Si11": "S145 2.18, Si12 2.27, Si23 2.42, Si24 2.66", "S145": "Si11 2.18, Si27 2.21, Si23 2.59"}, "loewdin_charges_e": {"Si11": 0.29, "S145": -0.15, "mean of all atoms": 0.04}, "gap_eV": {"r²SCAN+rVV10": 0.7, "HSE06-D3(BJ)": 1.06}, "dipole_e_Å": -0.26, "other_bonds_since_the_reactants": "Si11–Si24, Si23–S145 and Si27–S145 formed, and Si11–Si27 and Si12–S145 parted"}, {"state": "intermediate 4", "is": "a minimum", "energy_eV": 1.37, "other_bonds_since_the_reactants": "Si11–Si24, Si23–S145 and Si27–S145 formed, and Si11–Si23, Si11–Si27 and Si12–S145 parted"}, {"state": "saddle 4", "is": "a saddle", "energy_eV": 1.4, "imaginary_wavenumber_per_cm": 96, "bonded_neighbours_Å": {"Si11": "Si12 2.27, Si8 2.47, Si24 2.49, S145 2.71", "S145": "Si23 2.23, Si27 2.27, Si11 2.71"}, "loewdin_charges_e": {"Si11": 0.27, "S145": -0.19, "mean of all atoms": 0.04}, "gap_eV": {"r²SCAN+rVV10": 0.64, "HSE06-D3(BJ)": 0.99}, "dipole_e_Å": -0.26, "other_bonds_since_the_reactants": "Si8–Si11, Si11–Si24, Si23–S145 and Si27–S145 formed, and Si11–Si23, Si11–Si27 and Si12–S145 parted"}, {"state": "intermediate 5", "is": "a minimum", "energy_eV": 1.12, "other_bonds_since_the_reactants": "Si8–Si11, Si11–Si24, Si23–S145 and Si27–S145 formed, and Si11–Si23, Si11–Si27, Si11–S145 and Si12–S145 parted"}, {"state": "saddle 5", "is": "a saddle", "energy_eV": 1.18, "imaginary_wavenumber_per_cm": 89, "bonded_neighbours_Å": {"Si11": "Si8 2.27, Si12 2.30, Si24 2.58, Si7 2.90", "S145": "Si27 2.17, Si23 2.19"}, "loewdin_charges_e": {"Si11": 0.22, "S145": -0.28, "mean of all atoms": 0.04}, "gap_eV": {"r²SCAN+rVV10": 0.71, "HSE06-D3(BJ)": 1.05}, "dipole_e_Å": -0.26, "other_bonds_since_the_reactants": "Si7–Si11, Si8–Si11, Si11–Si24, Si23–S145 and Si27–S145 formed, and Si11–Si23, Si11–Si27, Si11–S145 and Si12–S145 parted"}, {"state": "intermediate 6", "is": "a minimum", "energy_eV": 1.03, "other_bonds_since_the_reactants": "Si7–Si11, Si8–Si11, Si11–Si24, Si23–S145 and Si27–S145 formed, and Si11–Si23, Si11–Si27, Si11–S145 and Si12–S145 parted"}, {"state": "saddle 6", "is": "a saddle", "energy_eV": 1.08, "imaginary_wavenumber_per_cm": 102, "bonded_neighbours_Å": {"Si11": "Si8 2.27, Si7 2.33, Si12 2.61", "S145": "Si23 2.19, Si27 2.20"}, "loewdin_charges_e": {"Si11": 0.17, "S145": -0.23, "mean of all atoms": 0.04}, "gap_eV": {"r²SCAN+rVV10": 0.62, "HSE06-D3(BJ)": 0.95}, "dipole_e_Å": -0.24, "other_bonds_since_the_reactants": "Si7–Si11, Si8–Si11, Si23–S145 and Si27–S145 formed, and Si11–Si23, Si11–Si27, Si11–S145 and Si12–S145 parted"}, {"state": "the path's end", "is": "a minimum", "energy_eV": 0.76, "bonded_neighbours_Å": {"Si11": "Si8 2.31, Si7 2.38, Si12 2.77", "S145": "Si23 2.25, Si27 2.27, Si12 2.38"}, "loewdin_charges_e": {"Si11": 0.15, "S145": -0.09, "mean of all atoms": 0.04}, "gap_eV": {"r²SCAN+rVV10": 0.48, "HSE06-D3(BJ)": 0.81}, "dipole_e_Å": -0.24, "other_bonds_since_the_reactants": "Si7–Si11, Si8–Si11, Si23–S145 and Si27–S145 formed, and Si11–Si23, Si11–Si27 and Si11–S145 parted"}]}, "structures": {"about": "Positions in Å of the reacting groups and the atoms that hold them, with the vacuum along +z. The slab is periodic in its plane, so two bonded atoms may be printed a cell apart. The minima and saddles are r²SCAN+rVV10's.", "the path's start": "Si7 7.91 3.71 15.56; Si8 10.11 3.67 14.77; Si11 8.07 7.46 15.01; Si12 10.39 7.46 15.02; Si23 7.54 5.45 13.99; Si24 11.12 5.56 13.94; Si27 7.54 9.47 13.99; S145 9.26 7.46 16.85", "saddle 1": "Si7 7.90 3.76 15.52; Si8 10.07 3.68 14.74; Si11 7.92 7.46 15.29; Si12 10.18 7.46 14.66; Si23 7.50 5.54 14.00; Si24 11.17 5.54 13.93; Si27 7.50 9.37 14.00; S145 7.96 7.45 17.31", "saddle 2": "Si7 7.95 3.73 15.51; Si8 10.14 3.69 14.72; Si11 8.06 7.35 15.08; Si12 10.43 7.45 15.24; Si23 7.56 5.43 13.91; Si24 11.09 5.64 13.92; Si27 7.48 9.45 14.06; S145 6.55 8.18 16.21", "saddle 3": "Si7 7.94 3.62 15.52; Si8 10.13 3.79 14.72; Si11 9.16 6.76 15.33; Si12 11.28 7.54 15.54; Si23 7.65 5.39 14.02; Si24 11.21 5.71 13.98; Si27 7.50 9.49 13.93; S145 7.18 7.68 15.15", "saddle 4": "Si7 7.78 3.77 15.43; Si8 10.10 3.93 15.05; Si11 10.12 6.22 15.99; Si12 11.89 7.44 15.26; Si23 7.49 5.52 13.88; Si24 11.07 5.67 13.75; Si27 7.63 9.20 14.00; S145 7.75 7.28 15.22", "saddle 5": "Si7 8.07 3.99 15.48; Si8 10.45 3.67 14.93; Si11 10.42 5.51 16.25; Si12 11.61 7.28 15.39; Si23 7.52 5.71 13.93; Si24 11.11 5.62 13.77; Si27 7.51 9.28 13.94; S145 7.44 7.50 15.19", "saddle 6": "Si7 8.10 3.95 15.27; Si8 10.69 3.68 15.06; Si11 9.69 5.10 16.52; Si12 10.97 7.19 15.61; Si23 7.54 5.75 13.88; Si24 11.16 5.60 13.87; Si27 7.53 9.33 13.92; S145 7.72 7.53 15.16", "the path's end": "Si7 8.03 3.93 15.36; Si8 10.60 3.72 15.11; Si11 9.62 4.96 16.79; Si12 10.31 7.29 15.46; Si23 7.54 5.64 13.84; Si24 11.04 5.62 13.87; Si27 7.60 9.38 13.89; S145 7.96 7.48 15.06"}, "notes_on_the_results": {"doubts": ["The program warned of the lowest product in HSE06-D3(BJ) (dispersion reference change)."]}, "run_times": ["relaxations with the learned potential PET-MAD and D3(BJ), 5 runs (145 atoms): 124 to 329 s each on 8 vCPUs (AMD EPYC).", "r²SCAN+rVV10 relaxation in our DFT code, with the learned potential PET-MAD choosing the steps, 10 runs (145 atoms): 43 to 260 s each on 16 vCPUs (AMD EPYC, Intel Xeon).", "r²SCAN+rVV10 single point in our DFT code, with a search for lower electronic states, 37 runs (145 atoms): 125 to 498 s each on 16 vCPUs (AMD EPYC, AMD EPYC 9755, Intel Xeon, Intel Xeon 6975P-C).", "search for the step's paths with the learned potential PET-MAD and D3(BJ) (145 atoms): 7,464 s on 16 vCPUs (Intel Xeon).", "r²SCAN+rVV10 search for saddles and their ends in our DFT code, with the learned potential PET-MAD choosing the steps, 2 runs (145 atoms): 5,668 to 14,861 s each on 16 vCPUs (AMD EPYC, Intel Xeon 6975P-C).", "rev-vdW-DF2 single point in our DFT code, with a search for lower electronic states, 2 runs (145 atoms): 71 to 120 s each on 16 vCPUs (AMD EPYC).", "RPBE single point in our DFT code, with a search for lower electronic states, 2 runs (145 atoms): 53 to 65 s each on 16 vCPUs (AMD EPYC, Intel Xeon 6975P-C).", "HSE06-D3(BJ) single point in our DFT code, with a search for lower electronic states (145 atoms): 19 s on one H100.", "HSE06-D3(BJ) single point in our DFT code, with a search for lower electronic states (145 atoms): 860 s on 16 vCPUs (Intel Xeon).", "rev-vdW-DF2 single points on 7 structures in our DFT code, with a search for lower electronic states (145 atoms): 816 s on 16 vCPUs (AMD EPYC).", "RPBE single points on 7 structures in our DFT code, with a search for lower electronic states (145 atoms): 522 s on 16 vCPUs (AMD EPYC).", "HSE06-D3(BJ) single points on 7 structures in our DFT code, with a search for lower electronic states (145 atoms): 4,485 s on 16 vCPUs (AMD EPYC).", "r²SCAN+rVV10 force constants by finite differences in our DFT code, 8 runs (145 atoms): 300 to 1,386 s each on 16 vCPUs (AMD EPYC, AMD EPYC 9755, Intel Xeon, Intel Xeon 6975P-C)."]}